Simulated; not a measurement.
{"formula": "MgSi16O32", "space_group": "P2/m", "property": "orbital make-up of the electronic states", "method": {"name": "r²SCAN, with Löwdin's projections of the states", "program": "our DFT code", "known_error": "In our tests on 61 crystals, our DFT code and VASP agreed within 0.05 eV on a centre and 1 point on a share nine times in ten, but another choice of orbitals often changes a share by 10 to 60% of itself, and typically moves a centre by 0.1 eV, or by 0.3 for an early metal's d and 0.7 for a metal's p."}, "notes": ["Our DFT code projects the states on free atoms' orbitals, made orthogonal by Löwdin's method, and our own script averages over energy, so counts and shares are approximate.", "A shell's centre is the mean energy of the middle 80% of its filled states, over all its element's atoms, and its marks are the means around their 10% and 90% points. Its count includes its share of the bonds, so a formally empty shell has one too.", "Energies are from the valence-band top, and states are counted down to −12 eV. A shell may have gaps between its marks, so its centre is a mean and needn't be a level. Weight in a distant band can pull a mark far out, and the centre too.", "The shares of the highest filled and the lowest empty state are means over any states that are degenerate with them. Those within 0.3 eV can differ, since a flatter band nearby can outweigh that state.", "The remaining notes are on the crystal's structure and ground state.", "The gap in r²SCAN is typically 20 to 30% too narrow, by our tests."], "caution": "Some of these results are doubtful; see the notes after them.", "structure": {"cell": {"a": 9.867, "b": 8.345, "c": 10.042, "beta": 90.14}, "sites": [["Mg", "1a", 0, 0, 0], ["Si", "4o", 0.1383, 0.1877, 0.6545], ["Si", "4o", 0.1558, 0.3127, 0.3689], ["Si", "4o", 0.3451, 0.3128, 0.8671], ["Si", "4o", 0.3637, 0.1878, 0.1556], ["O", "2m", 0.1714, 0, 0.6365], ["O", "2m", 0.3323, 0, 0.1365], ["O", "2n", 0.1258, 0.5, 0.344], ["O", "2n", 0.3748, 0.5, 0.8424], ["O", "4o", 0.0233, 0.2104, 0.3274], ["O", "4o", 0.1899, 0.284, 0.5245], ["O", "4o", 0.2144, 0.2575, 0.7835], ["O", "4o", 0.2833, 0.2561, 0.282], ["O", "4o", 0.3166, 0.284, 0.0237], ["O", "4o", 0.4755, 0.2105, 0.8202]], "relaxed_in": "r²SCAN", "starting_structure": "a calculated one from the Materials Project"}, "values": {"filled_shells": {"Si 3p": {"electrons_per_atom": 0.9, "centre_eV": -8.33, "lower_mark_eV": -10.3, "upper_mark_eV": -5.6}, "O 2p": {"electrons_per_atom": 5.0, "centre_eV": -6.34, "lower_mark_eV": -9.8, "upper_mark_eV": -4.3}}, "shares_within_0.3_eV_of_the_valence_band_top_percent": {"O 2p": 4, "Si 3p": 2, "the rest": 94}, "shares_within_0.3_eV_of_the_conduction_band_bottom_percent": {"Si 3p": 15, "O 2p": 3, "the rest": 82}, "shares_of_the_highest_filled_state_percent": {"O 2p": 4, "Si 3p": 3, "the rest": 93}, "shares_of_the_lowest_empty_state_percent": {"Si 3p": 13, "O 2p": 3, "the rest": 84}}, "ground_state": {"method": "r²SCAN", "program": "our DFT code", "energy_above_hull_meV_per_atom": 87, "magnetic_order": "none"}, "notes_on_the_results": {"notes": ["What a shell has below the lowest energy that is counted, as in the 2s bands of N, O and F, is left out, so its count can be short. That limit may run through a band here, so the marks and centres of Si 3p may depend on it.", "The rest of the states lies in shells that aren't named, such as most elements' outer s, or in no orbital, as between the atoms. At the valence-band top and conduction-band bottom it is so large that the named shells are a poor description. Most metals' empty p shells aren't projected on, so their neighbours' counts and shares take in part of that weight."]}, "run_times": {"this_property": ["Our DFT code, r²SCAN single point with density of states (49 atoms, 3×3×3 k-mesh, 252-point k-mesh for the density of states): 2.0 min on 16 vCPUs (AMD EPYC)."]}}